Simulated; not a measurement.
{"formula": "Sc5Ru4Zn", "space_group": "P4/mmm", "property": "optical response and colour of a metal", "method": {"name": "r²SCAN", "program": "dft", "known_error": "In our tests on 21 metals, its reflectance near 633 nm missed the measured one by 4 percentage points in the median, but by 19 to 28 in copper, TiN and AuAl₂, and in an earlier test by 38 in VN."}, "notes": ["The spectrum is that of independent particles, without local fields or spin–orbit coupling. The free electrons' damping isn't calculated, but taken as 0.1 eV. The transitions between bands are smeared by 0.1 eV, and their lifetimes, which would smooth peaks and dips, are left out.", "A reflectance is a flat surface's at normal incidence, and the colour is that of its mirror reflection in daylight. They and ε are means over polarisations. The film is free-standing and has that mean ε, and the sunlight is AM1.5G. The sphere is far smaller than the wavelength, and a value for a range is a mean over photon energy. The dip is the lowest clear local minimum from 390 to 750 nm, and its place is only rough.", "The lowest plasmon is taken as the first energy at which ε₁ rises through zero with an ε₂ under 2, or under 5 if that zero is sharp. The strongest peak of energy loss can lie far higher. Over 8 eV ε₁ often grazes zero, so the plasmon can be many eV wide, and another zero could have counted. Its energy hasn't been tested against measurement."], "structure": {"cell": {"a": 3.224, "c": 16.14}, "sites": [["Sc", "1a", 0, 0, 0], ["Sc", "2g", 0, 0, 0.1952], ["Sc", "2g", 0, 0, 0.3878], ["Ru", "2h", 0.5, 0.5, 0.0992], ["Ru", "2h", 0.5, 0.5, 0.2986], ["Zn", "1d", 0.5, 0.5, 0.5]], "relaxed_in": "r²SCAN", "starting_structure": "a calculated one from the Open Quantum Materials Database"}, "values": {"unscreened_plasma_energy_of_free_electrons_eV": 5.77, "least_unscreened_plasma_energy_over_polarisations_eV": 5.39, "polarisation_of_plasmon_and_onset": "none, as they are those of the mean ε", "lowest_plasmon_eV": 11.65, "interband_onset_eV": null, "reflectance_percent": {"450 nm": 41, "550 nm": 43, "633 nm": 40, "650 nm": 39}, "permittivity_at_633_nm": {"ε1": 5.0, "ε2": 11}, "dip_in_reflectance": {"wavelength_nm": 660, "reflectance_percent": 39}, "interband_ε2": {"0.5 eV": 48, "0.75 eV": 14, "1 eV": 8.5, "1.25 eV": 6.8, "1.5 eV": 8.2, "2 eV": 11, "3 eV": 13, "5 eV": 13}, "colour_CIELAB": {"L*": 71, "a*": -4, "b*": 1, "C*": 4}, "sunlight_absorbed_by_an_opaque_piece_percent": 42, "daylight_through_a_10_nm_film_percent": 32, "width_of_hyperbolic_range_eV": 0.0, "absorption_of_a_small_sphere_in_water_um2_per_um3": {"400 to 700 nm": 15, "700 to 1350 nm": 9.7}, "mean_interband_ε2_from_800_to_2500_nm": 13}, "ground_state": {"method": "r²SCAN", "program": "dft", "energy_above_hull_meV_per_atom": 18, "magnetic_order": "none"}, "notes_on_the_results": {"notes": ["The free electrons' plasma energy is 5.77 eV (6.0 across c and 5.4 along c). The mean ε₁ first rises through zero at 1.72 eV, but with an ε₂ of 9.2 that is too damped to count as a plasmon. The lowest zero that is sharp, or has little loss, is the plasmon at 11.65 eV.", "Up to 8 eV, the mean ε₂ of the transitions between bands has a local peak of 19 at 4.2 eV. It is already over 1 at 0.3 eV, the lowest energy that is looked at, so no onset is given. A clear window, in which it stays under 1 just above the plasmon, is looked for only where the plasmon lies under 5 eV.", "Between 0.5 and 5 eV, a small sphere of it in water absorbs with its most prominent peak at 1.52 eV, where its cross-section for each volume is 17 μm² per μm³ and ε is −2.9 + 8.5i for the polarisation that absorbs most. By 5 eV that cross-section has risen further, to 41. The sphere's plasmon needs ε₁ near −3.5 and a small ε₂.", "From 1.62 eV to 1.93 eV, ε₁ is negative for one polarisation and positive for another, and that is the widest of several such stretches. But to count as hyperbolic it has to be larger in size than ε₂ in both, and no such range is 0.05 eV wide. Within that stretch it comes nearest at 1.77 eV, where ε is 3.8 + 9.5i across c and −3.6 + 8.8i along c."]}, "run_times": {"this_property": ["r²SCAN single point with independent-particle optics (10 atoms, 392 k-points, 163 bands, k·p interpolation between the k-points): 96 s on 4 vCPUs (AMD EPYC)."]}}